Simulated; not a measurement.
{"formula": "LaAu4Ge2", "space_group": "Cmmm", "property": "plasma frequency and Fermi velocity", "method": {"name": "r²SCAN", "program": "The DFT code and BoltzTraP2 26.3.1", "known_error": "In our tests on 28 metals, its plasma frequencies missed the measured ones by 13% in the median and were mostly too high, most of all in the magnets Fe and FeSn, at 1.7 and 2.6 times the measured."}, "notes": ["BoltzTraP2 interpolated the bands from 650 irreducible k-points. The sums over the Fermi surface are at 300 K, without spin–orbit coupling. The plasma frequency is Drude's, unscreened. All electrons are taken to have one mean free path λ, which isn't calculated. Correlations that make electrons heavier are left out."], "structure": {"cell": {"a": 4.5, "b": 13.901, "c": 4.494}, "sites": [["La", "2a", 0, 0, 0], ["Au", "4i", 0, 0.3187, 0], ["Au", "4j", 0, 0.178, 0.5], ["Ge", "4j", 0, 0.4098, 0.5]], "relaxed_in": "r²SCAN", "starting_structure": "a calculated one from the Alexandria database"}, "values": {"plasma_frequency_eV": 5.37, "rms_fermi_velocity_1e5_m_per_s": 8.78, "resistivity_times_mean_free_path_1e-16_ohm_m2": 15.5, "lowest_plasma_frequency_eV": 5.12, "highest_plasma_frequency_eV": 5.64, "resistivity_times_mean_free_path_along_best_axis_1e-16_ohm_m2": 14.0, "resistivity_times_mean_free_path_along_worst_axis_1e-16_ohm_m2": 16.7}, "ground_state": {"method": "r²SCAN", "program": "dft", "energy_above_hull_meV_per_atom": 13, "magnetic_order": "none"}, "notes_on_the_results": {"notes": ["The plasma frequency is 5.64 eV along b, 5.34 along a and 5.12 along c, with a root mean square of 5.37. On their own k-mesh, these sums have 0.29 states per eV and atom at the Fermi level.", "The resistivity times λ is 14.0 × 10⁻¹⁶ Ω m² along b, 16.0 along a and 16.7 along c, with a harmonic mean of 15.5."]}, "run_times": {"this_property": ["r²SCAN single point with band energies (7 atoms, 288 k-points, bands at 102 k-points): 19 s on 4 vCPUs (AMD EPYC).", "r²SCAN single point with band energies, 4 runs (7 atoms, 288 k-points): from 11 s (bands at 261 k-points) to 15 s (bands at 320 k-points) on 16 vCPUs (AMD EPYC), summing to 54 s.", "BoltzTraP2, band interpolation and Boltzmann transport, 3 runs (7 atoms, 4 bands): from 11 s (261 irreducible k-points) to 18 s (650 irreducible k-points) on 4 vCPUs (Intel Xeon), summing to 41 s.", "Together these used 18 vCPU-minutes."]}}